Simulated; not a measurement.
{"formula": "Rb5SiO4(OH)", "space_group": "C2/m", "property": "electric field gradients and quadrupole couplings", "method": {"name": "r²SCAN", "program": "dft", "known_error": "In our tests on 74 crystals, 83 quadrupole couplings of various elements lay typically 10% from the measured ones, and within 25% four times in five, though small ones can be far off."}, "notes": ["The gradients are for atoms at rest. Vzz is the tensor's principal value of largest size. A coupling is the size of eQVzz/h, for the isotope's tabulated quadrupole moment Q (Stone, IAEA, INDC(NDS)-0833, 2021). A site's number counts its element's sites in the structure's order.", "Our tests had no ²H. Where water or a CH₃, NH₃ or NH₄ group turns, a measured coupling is an average, and can be far smaller.", "The remaining notes are on the crystal's structure and ground state.", "The gap in r²SCAN is typically 20 to 30% too narrow, by our tests."], "caution": "Some of these results are doubtful; see the notes after them.", "values": {"sites": {"Rb1": {"Vzz_1e21_V_per_m2": -4.81, "asymmetry": 0.57, "Vzz_axis": "at 83° to its shortest bond (to O)", "isotope": "87Rb", "quadrupole_coupling_size_MHz": 15.5, "highest_NQR_line_MHz": 8.18}, "Rb2": {"Vzz_1e21_V_per_m2": 4.7, "asymmetry": 0.31, "Vzz_axis": "along b", "isotope": "87Rb", "quadrupole_coupling_size_MHz": 15.2, "highest_NQR_line_MHz": 7.7}, "Rb3": {"Vzz_1e21_V_per_m2": -8.13, "asymmetry": 0.94, "Vzz_axis": "at 12° to its shortest bond (to O)", "isotope": "87Rb", "quadrupole_coupling_size_MHz": 26.2, "highest_NQR_line_MHz": 14.9}, "Rb4": {"Vzz_1e21_V_per_m2": 7.52, "asymmetry": 0.34, "Vzz_axis": "at 87° to its shortest bond (to O)", "isotope": "87Rb", "quadrupole_coupling_size_MHz": 24.3, "highest_NQR_line_MHz": 12.4}, "H": {"Vzz_1e21_V_per_m2": 4.73, "asymmetry": 0.0, "isotope": "2H", "quadrupole_coupling_size_MHz": 0.327, "highest_NQR_line_MHz": 0.246}, "Si": {"Vzz_1e21_V_per_m2": -0.42, "asymmetry": 0.71}, "O1": {"Vzz_1e21_V_per_m2": 15.2, "asymmetry": 0.04, "isotope": "17O", "quadrupole_coupling_size_MHz": 9.41, "highest_NQR_line_MHz": 2.82}, "O2": {"Vzz_1e21_V_per_m2": 3.96, "asymmetry": 0.04, "isotope": "17O", "quadrupole_coupling_size_MHz": 2.45, "highest_NQR_line_MHz": 0.734}, "O3": {"Vzz_1e21_V_per_m2": 3.2, "asymmetry": 0.03, "isotope": "17O", "quadrupole_coupling_size_MHz": 1.98, "highest_NQR_line_MHz": 0.595}, "O4": {"Vzz_1e21_V_per_m2": 3.89, "asymmetry": 0.4, "isotope": "17O", "quadrupole_coupling_size_MHz": 2.41, "highest_NQR_line_MHz": 0.702}}}, "structure": {"cell": {"a": 7.381, "b": 10.773, "c": 11.957, "beta": 106.26}, "sites": [["Rb", "4g", 0, 0.1924, 0], ["Rb", "4i", 0.2311, 0, 0.4694], ["Rb", "4i", 0.2874, 0, 0.8969], ["Rb", "8j", 0.1526, 0.2598, 0.3017], ["H", "4h", 0, 0.2879, 0.5], ["Si", "4i", 0.3294, 0, 0.1957], ["O", "4h", 0, 0.1985, 0.5], ["O", "4i", 0.1084, 0, 0.2019], ["O", "4i", 0.4783, 0, 0.3276], ["O", "8j", 0.1303, 0.3753, 0.875]], "relaxed_in": "r²SCAN", "starting_structure": "a calculated one from the Materials Project"}, "ground_state": {"method": "r²SCAN", "program": "dft", "energy_above_hull_meV_per_atom": 0, "magnetic_order": "none"}, "notes_on_the_results": {"notes": ["Where the asymmetry is near 1, Vzz's sign and axis say little."]}, "run_times": {"this_property": ["r²SCAN single point with electric field gradients (24 atoms, 96 k-points): 10 s on 16 vCPUs (AMD EPYC)."]}}